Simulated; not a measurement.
{"case": "Te in place of Ge or Si at the interface of Ge on Si(110)", "method": "The results below are calculated by density functional theory, and not measured. Each follows the name of its functional. The learned potential PET-MAD relaxed 142 starting structures. From its lowest and displacements of the best, r²SCAN in our DFT code (PAW, 500 eV, Gaussian smearing of 0.1 eV) relaxed 20 to 0.02 eV/Å on a shifted 3×3 k-mesh, and gave the listed sites' values on 9×6. The cell keeps the clean superlattice's size. HSE06, also in our DFT code, ran on the whole cell at r²SCAN's structures. Its value is its difference from r²SCAN on 3×3, added to r²SCAN's. Taking that on 2×2 instead moves the energies and shifts that are given by up to 0.02 eV. Band edges are the bulk crystal's in the same functional, placed in the cell by the potential at its atoms. For the lower density, only each region's lowest site, and any undistorted rival of a distorted one, were relaxed again by r²SCAN in a wider cell, with spin where they had it and values on 4×4. The meshes leave a change of under about 0.03 eV between the densities unresolved. A site has spin only where a moment is given. Nothing has spin–orbit coupling.", "check_against_measurements": "Eight partition energies, of B, P and As between Si or Ge and SiGe and of Be and Zn at junctions on GaAs and InP, were compared with values worked out from measured concentrations, after scaling to the measured alloy where that differed. r²SCAN had the preferred side right in all eight and missed them by 0.05 eV (root mean square), and HSE06 by 0.07 eV, against 0.12 eV for guessing no preference. Arsenic was tested only against Ge, and the values on Si are means over two ordered alloys, of which that with 25% Ge gave P no preference. No measurement tested the segregation energies to the interface itself, the shifts, the offsets, any interstitial, any other dopant or host, or any other sort of junction.", "numerical_checks": "In 13 cases at such junctions, r²SCAN single points in VASP came within 0.02 eV of our DFT code's for one segregation energy each and any shift, and a finer k-mesh moved those by up to 0.02 eV. A longer search found no lower site for that energy. In eight more, with Li, Na, Cu, Br, Tl, Pb, Sc and Cd, r²SCAN in VASP came within 0.03 eV.", "limits": "This is one ordered interface at 0 K, with one dopant atom in each cell. It has no steps, dislocations, vacancies, clusters or second phases, which can dominate a real sample, and nothing tests whether so much of the dopant would dissolve.", "interface": "Calculated figures here are r²SCAN's, unless another method is named. The cell is a coherent (110) superlattice of 27 Å of Si and 29 Å of Ge, in the diamond structure, at r²SCAN's lattice constant of Si (a = 5.444 Å). The Ge is compressed by 4.1% in the plane. In r²SCAN the clean cell has a gap of only 0.04 eV on a k-mesh through Γ, so a small shift of the bands can move charge between the layers. The strained Ge's own valence and conduction bands overlap slightly in r²SCAN. The atoms and the period were relaxed in r²SCAN from the ideal lattice's sites. No intermixed or stepped interface was tried, and there are no dislocations.", "definitions": "The segregation energy is that of the cell with Te on the lowest site found at the interface, less that with it on the lowest found in one side's interior, both in place of Ge or Si. It is negative where the dopant prefers the interface, which reaches from about 5.0 Å under the boundary to 4.1 Å over it. The boundary is the height at which Si, below, meets Ge. The energies in sites count from that lowest site at the interface. Every cell is neutral and has one dopant, so in an interior too the dopants form a sheet. Its carriers can pass to the other side, 1 to 2 nm away, so that reference isn't a bulk crystal's at a set Fermi level. The shift is the rise that the dopant gives to the bands of Ge against those of Si, from the electrostatic potential at each side's deep atoms, followed along its slope to the boundary. Only one of the cell's two interfaces is doped. An offset is the edge of Ge less that of Si. Te was also tried as an interstitial, with DFT only where the potential put that near the lowest. Sites that replace different atoms are compared at the chemical potentials that the crystals Si and Ge set.", "dopant_density_in_1e14_per_cm2": 1.59, "segregation_energy_eV": {"from the interior of Si": {"r2SCAN": -0.13, "HSE06": -0.21}, "from the interior of Ge": {"r2SCAN": 0.04, "HSE06": 0.05}}, "band_offset_shift_eV": {"r2SCAN": null, "HSE06": null}, "lowest_site_at_the_interface": {"relaxed_in": "r2SCAN", "place": "the second atomic layer of Ge", "sort": "in place of Ge", "height_over_the_boundary_A": 3.0, "neighbours": "4 Ge at 2.64 to 2.74 Å", "replaces_atom": 91}, "partition_energy_eV": {"inside Ge less inside Si": {"r2SCAN": -0.17, "HSE06": -0.26}}, "band_offsets_eV": {"r2SCAN": {"clean": {"valence": 0.85, "conduction": 0.02}}, "HSE06": {"clean": {"valence": 0.9, "conduction": -0.02}}}, "at_a_lower_density_in_r2SCAN": {"dopant_density_in_1e14_per_cm2": 0.8, "segregation_energy_eV": {"from the interior of Si": -0.16, "from the interior of Ge": 0.05}, "band_offset_shift_eV": null, "neighbours_at_the_interface": "4 Ge at 2.64 to 2.71 Å"}, "sites": [{"relaxed_in": "r2SCAN", "place": "the interior of Si", "sort": "in place of Si", "height_over_the_boundary_A": -14.4, "neighbours": "4 Si at 2.65 to 2.67 Å", "replaces_atom": 37, "counts_as_the_interface": false, "energy_eV": {"r2SCAN": 0.13, "HSE06": 0.21}}, {"relaxed_in": "r2SCAN", "place": "the fifth atomic layer of Si", "sort": "in place of Si", "height_over_the_boundary_A": -8.7, "neighbours": "4 Si at 2.65 to 2.67 Å", "replaces_atom": 55, "counts_as_the_interface": false, "energy_eV": {"r2SCAN": 0.14}}, {"relaxed_in": "r2SCAN", "place": "the third atomic layer of Si", "sort": "in place of Si", "height_over_the_boundary_A": -4.8, "neighbours": "4 Si at 2.65 to 2.68 Å", "replaces_atom": 67, "counts_as_the_interface": true, "energy_eV": {"r2SCAN": 0.17}, "band_offset_shift_eV": {"r2SCAN": null}}, {"relaxed_in": "r2SCAN", "place": "the second atomic layer of Si", "sort": "in place of Si", "height_over_the_boundary_A": -2.9, "neighbours": "4 Si at 2.65 to 2.67 Å", "replaces_atom": 73, "counts_as_the_interface": true, "energy_eV": {"r2SCAN": 0.21}, "band_offset_shift_eV": {"r2SCAN": null}}, {"relaxed_in": "r2SCAN", "place": "the first atomic layer of Si", "sort": "in place of Si", "height_over_the_boundary_A": -1.0, "neighbours": "3 Si at 2.62 to 2.68 Å and 1 Ge at 2.76 Å", "replaces_atom": 79, "counts_as_the_interface": true, "energy_eV": {"r2SCAN": 0.23}, "band_offset_shift_eV": {"r2SCAN": null}}, {"relaxed_in": "r2SCAN", "place": "the first atomic layer of Ge", "sort": "in place of Ge", "height_over_the_boundary_A": 1.0, "neighbours": "3 Ge at 2.65 to 2.76 Å and 1 Si at 2.68 Å", "replaces_atom": 85, "counts_as_the_interface": true, "energy_eV": {"r2SCAN": 0.07, "HSE06": 0.1}, "band_offset_shift_eV": {"r2SCAN": null, "HSE06": null}}, {"relaxed_in": "r2SCAN", "place": "the second atomic layer of Ge", "sort": "in place of Ge", "height_over_the_boundary_A": 3.0, "neighbours": "4 Ge at 2.64 to 2.74 Å", "replaces_atom": 91, "counts_as_the_interface": true, "energy_eV": {"r2SCAN": 0.0, "HSE06": 0.0}, "band_offset_shift_eV": {"r2SCAN": null, "HSE06": null}}, {"relaxed_in": "r2SCAN", "place": "the interior of Ge", "sort": "in place of Ge", "height_over_the_boundary_A": 13.3, "neighbours": "4 Ge at 2.64 to 2.72 Å", "replaces_atom": 121, "counts_as_the_interface": false, "energy_eV": {"r2SCAN": -0.04, "HSE06": -0.05}}], "change_in_an_electrons_potential_energy": {"about": "In r²SCAN, with the dopant on that lowest site: the median over the other atoms in slices of 4 Å, against the deep atoms of Si.", "height_over_the_boundary_A": [-25, -21, -17, -13, -10, -6, -2, 2, 6, 10, 14, 18, 23, 27], "eV": [-0.02, -0.01, 0.0, 0.0, -0.01, -0.05, -0.16, -0.42, -0.3, -0.16, -0.1, -0.07, -0.05, -0.04]}, "why_null": ["For r²SCAN's shift, HSE06's shift, the lower density's shift and a shift in sites: the doped cell has a partly filled band or bent bands, so that the shift depends on where it's read."], "structures": {"about": "Cartesian positions in Å, both relaxed in r²SCAN. The doped one has the lowest site at the interface, and began from PET-MAD's relaxed structure. Atoms count from 1.", "cell": [[6.668, 0.0, 0.0], [0.0, 9.4299, 0.0], [0.0, 0.0, 55.6069]], "boundary_z": 26.69, "clean": ["Si -0.008 0.008 0.714", "Si 2.214 3.151 0.714", "Si 4.436 6.295 0.714", "Si 4.455 8.639 0.714", "Si 0.010 2.352 0.714", "Si 2.232 5.495 0.714", "Si 1.113 8.643 2.623", "Si 3.336 2.357 2.623", "Si 5.559 5.500 2.623", "Si 3.331 0.003 2.623", "Si 5.554 3.147 2.623", "Si 1.109 6.290 2.623", "Si 4.445 8.645 4.545", "Si -0.001 2.358 4.545", "Si 2.222 5.502 4.545", "Si -0.001 0.001 4.545", "Si 2.222 3.145 4.545", "Si 4.444 6.288 4.545", "Si 3.334 0.001 6.469", "Si 5.557 3.144 6.469", "Si 1.111 6.287 6.470", "Si 1.111 8.645 6.469", "Si 3.333 2.359 6.469", "Si 5.556 5.502 6.469", "Si -0.001 0.000 8.394", "Si 2.222 3.144 8.394", "Si 4.445 6.287 8.394", "Si 4.444 8.645 8.394", "Si -0.001 2.358 8.394", "Si 2.222 5.501 8.394", "Si 1.110 8.644 10.318", "Si 3.333 2.358 10.318", "Si 5.556 5.501 10.318", "Si 3.333 0.000 10.319", "Si 5.556 3.143 10.319", "Si 1.111 6.287 10.319", "Si 4.444 8.644 12.243", "Si -0.001 2.357 12.243", "Si 2.222 5.501 12.243", "Si 0.000 0.000 12.243", "Si 2.223 3.144 12.243", "Si 4.445 6.287 12.243", "Si 3.333 0.000 14.168", "Si 5.556 3.143 14.168", "Si 1.110 6.286 14.168", "Si 1.110 8.644 14.168", "Si 3.332 2.357 14.168", "Si 5.555 5.501 14.168", "Si -0.001 0.000 16.092", "Si 2.222 3.143 16.092", "Si 4.445 6.287 16.092", "Si 4.444 8.644 16.092", "Si -0.001 2.357 16.092", "Si 2.222 5.501 16.092", "Si 1.110 8.644 18.017", "Si 3.333 2.357 18.017", "Si 5.555 5.500 18.017", "Si 3.333 0.000 18.017", "Si 5.556 3.143 18.016", "Si 1.111 6.286 18.017", "Si 4.444 8.644 19.941", "Si -0.001 2.357 19.941", "Si 2.221 5.500 19.941", "Si -0.001 -0.001 19.941", "Si 2.222 3.143 19.941", "Si 4.444 6.286 19.941", "Si 3.334 0.000 21.865", "Si 5.556 3.143 21.866", "Si 1.110 6.287 21.866", "Si 1.111 8.644 21.865", "Si 3.334 2.357 21.865", "Si 5.556 5.500 21.865", "Si -0.004 0.001 23.787", "Si 2.219 3.144 23.787", "Si 4.442 6.288 23.787", "Si 4.447 8.641 23.787", "Si 0.001 2.354 23.787", "Si 2.224 5.498 23.788", "Si 1.119 8.637 25.697", "Si 3.342 2.350 25.696", "Si 5.565 5.492 25.696", "Si 3.324 0.006 25.696", "Si 5.546 3.148 25.696", "Si 1.101 6.293 25.696", "Ge 4.414 8.664 27.679", "Ge -0.031 2.378 27.678", "Ge 2.192 5.520 27.678", "Ge 0.029 -0.022 27.678", "Ge 2.251 3.121 27.678", "Ge 4.474 6.265 27.678", "Ge 3.356 -0.017 29.737", "Ge 5.579 3.126 29.737", "Ge 1.133 6.270 29.737", "Ge 1.086 8.660 29.737", "Ge 3.309 2.374 29.737", "Ge 5.531 5.516 29.737", "Ge 0.020 -0.015 31.788", "Ge 2.242 3.128 31.788", "Ge 4.465 6.271 31.787", "Ge 4.422 8.659 31.788", "Ge -0.024 2.372 31.788", "Ge 2.199 5.515 31.788", "Ge 1.089 8.659 33.836", "Ge 3.311 2.373 33.836", "Ge 5.534 5.515 33.836", "Ge 3.354 -0.014 33.837", "Ge 5.576 3.128 33.837", "Ge 1.131 6.272 33.836", "Ge 4.422 8.659 35.885", "Ge -0.023 2.372 35.886", "Ge 2.199 5.515 35.885", "Ge 0.019 -0.015 35.885", "Ge 2.242 3.128 35.885", "Ge 4.465 6.272 35.885", "Ge 3.354 -0.015 37.935", "Ge 5.577 3.128 37.935", "Ge 1.131 6.272 37.934", "Ge 1.089 8.659 37.934", "Ge 3.311 2.372 37.935", "Ge 5.533 5.516 37.934", "Ge 0.020 -0.015 39.984", "Ge 2.243 3.128 39.984", "Ge 4.465 6.272 39.984", "Ge 4.423 8.659 39.984", "Ge -0.023 2.372 39.984", "Ge 2.199 5.515 39.984", "Ge 1.089 8.659 42.033", "Ge 3.311 2.372 42.033", "Ge 5.534 5.515 42.033", "Ge 3.354 -0.015 42.033", "Ge 5.577 3.128 42.033", "Ge 1.131 6.272 42.033", "Ge 4.423 8.659 44.082", "Ge -0.022 2.372 44.082", "Ge 2.200 5.516 44.082", "Ge 0.021 -0.015 44.083", "Ge 2.243 3.128 44.082", "Ge 4.466 6.272 44.082", "Ge 3.355 -0.015 46.131", "Ge 5.578 3.128 46.132", "Ge 1.132 6.272 46.132", "Ge 1.090 8.659 46.132", "Ge 3.312 2.372 46.131", "Ge 5.534 5.515 46.131", "Ge 0.022 -0.014 48.181", "Ge 2.244 3.128 48.180", "Ge 4.466 6.272 48.180", "Ge 4.424 8.659 48.180", "Ge -0.021 2.373 48.180", "Ge 2.201 5.516 48.180", "Ge 1.091 8.659 50.229", "Ge 3.313 2.373 50.229", "Ge 5.535 5.516 50.229", "Ge 3.356 -0.015 50.229", "Ge 5.579 3.128 50.229", "Ge 1.133 6.271 50.229", "Ge 4.422 8.661 52.279", "Ge -0.023 2.374 52.279", "Ge 2.199 5.518 52.279", "Ge 0.024 -0.016 52.279", "Ge 2.247 3.127 52.279", "Ge 4.469 6.270 52.279", "Ge 3.365 -0.020 54.339", "Ge 5.587 3.122 54.339", "Ge 1.142 6.266 54.339", "Ge 1.082 8.665 54.339", "Ge 3.305 2.379 54.339", "Ge 5.527 5.522 54.339"], "doped": ["Si -0.011 0.008 0.694", "Si 2.212 3.151 0.693", "Si 4.434 6.294 0.693", "Si 4.456 8.636 0.695", "Si 0.011 2.349 0.693", "Si 2.233 5.493 0.693", "Si 1.116 8.641 2.593", "Si 3.338 2.354 2.592", "Si 5.561 5.497 2.592", "Si 3.330 0.003 2.593", "Si 5.553 3.146 2.593", "Si 1.107 6.290 2.592", "Si 4.447 8.643 4.504", "Si 0.002 2.356 4.505", "Si 2.224 5.499 4.505", "Si -0.001 0.001 4.504", "Si 2.221 3.145 4.505", "Si 4.444 6.288 4.505", "Si 3.333 0.001 6.418", "Si 5.556 3.144 6.420", "Si 1.111 6.288 6.420", "Si 1.113 8.643 6.419", "Si 3.336 2.356 6.420", "Si 5.558 5.500 6.420", "Si -0.001 0.001 8.333", "Si 2.222 3.144 8.335", "Si 4.445 6.287 8.335", "Si 4.447 8.643 8.331", "Si 0.002 2.356 8.335", "Si 2.224 5.500 8.336", "Si 1.114 8.643 10.248", "Si 3.336 2.357 10.250", "Si 5.559 5.499 10.251", "Si 3.333 0.001 10.244", "Si 5.556 3.144 10.251", "Si 1.111 6.288 10.251", "Si 4.448 8.643 12.156", "Si 0.002 2.356 12.166", "Si 2.225 5.500 12.167", "Si -0.001 0.001 12.162", "Si 2.222 3.145 12.166", "Si 4.445 6.287 12.166", "Si 3.333 0.001 14.067", "Si 5.557 3.144 14.083", "Si 1.111 6.288 14.083", "Si 1.114 8.643 14.075", "Si 3.336 2.357 14.081", "Si 5.559 5.499 14.082", "Si -0.001 0.001 15.989", "Si 2.223 3.145 15.998", "Si 4.445 6.287 15.998", "Si 4.449 8.642 15.976", "Si 0.003 2.356 15.999", "Si 2.225 5.500 16.000", "Si 1.115 8.643 17.903", "Si 3.336 2.357 17.913", "Si 5.559 5.499 17.916", "Si 3.334 0.001 17.883", "Si 5.557 3.144 17.916", "Si 1.111 6.288 17.918", "Si 4.451 8.642 19.783", "Si 0.003 2.356 19.835", "Si 2.224 5.501 19.837", "Si -0.001 0.001 19.816", "Si 2.223 3.146 19.832", "Si 4.446 6.286 19.833", "Si 3.333 0.001 21.681", "Si 5.557 3.141 21.756", "Si 1.110 6.291 21.757", "Si 1.116 8.645 21.730", "Si 3.336 2.356 21.748", "Si 5.558 5.497 21.756", "Si -0.005 -0.004 23.646", "Si 2.216 3.154 23.666", "Si 4.444 6.288 23.673", "Si 4.454 8.637 23.572", "Si 0.006 2.346 23.675", "Si 2.225 5.505 23.680", "Si 1.123 8.632 25.551", "Si 3.341 2.363 25.568", "Si 5.570 5.489 25.586", "Si 3.307 0.031 25.412", "Si 5.550 3.145 25.584", "Si 1.106 6.287 25.603", "Ge 4.489 8.629 27.239", "Ge -0.056 2.406 27.600", "Ge 2.197 5.529 27.606", "Ge 0.057 0.006 27.527", "Ge 2.244 3.108 27.571", "Ge 4.493 6.250 27.573", "Te 3.435 -0.159 29.687", "Ge 5.593 3.142 29.703", "Ge 1.149 6.227 29.704", "Ge 0.849 8.616 29.705", "Ge 3.284 2.481 29.696", "Ge 5.504 5.565 29.706", "Ge 0.037 0.002 31.873", "Ge 2.236 3.099 31.819", "Ge 4.484 6.271 31.823", "Ge 4.456 8.648 32.150", "Ge -0.051 2.393 31.796", "Ge 2.212 5.511 31.788", "Ge 1.094 8.646 33.916", "Ge 3.305 2.384 33.899", "Ge 5.541 5.515 33.876", "Ge 3.343 0.006 34.092", "Ge 5.578 3.123 33.879", "Ge 1.145 6.255 33.860", "Ge 4.431 8.646 36.080", "Ge -0.026 2.361 35.934", "Ge 2.199 5.522 35.934", "Ge 0.023 -0.028 35.969", "Ge 2.236 3.135 35.947", "Ge 4.472 6.262 35.940", "Ge 3.352 -0.014 38.088", "Ge 5.578 3.120 37.986", "Ge 1.133 6.274 37.986", "Ge 1.090 8.660 38.019", "Ge 3.309 2.372 37.995", "Ge 5.538 5.507 37.987", "Ge 0.019 -0.017 40.060", "Ge 2.241 3.129 40.039", "Ge 4.468 6.266 40.036", "Ge 4.427 8.652 40.104", "Ge -0.023 2.368 40.036", "Ge 2.201 5.515 40.034", "Ge 1.091 8.657 42.099", "Ge 3.312 2.371 42.083", "Ge 5.537 5.511 42.080", "Ge 3.352 -0.015 42.127", "Ge 5.576 3.126 42.080", "Ge 1.132 6.272 42.078", "Ge 4.426 8.655 44.154", "Ge -0.021 2.369 44.123", "Ge 2.201 5.514 44.121", "Ge 0.019 -0.016 44.136", "Ge 2.241 3.129 44.123", "Ge 4.465 6.269 44.122", "Ge 3.352 -0.015 46.184", "Ge 5.576 3.127 46.163", "Ge 1.131 6.272 46.162", "Ge 1.091 8.657 46.173", "Ge 3.313 2.371 46.164", "Ge 5.536 5.512 46.162", "Ge 0.019 -0.015 48.209", "Ge 2.241 3.129 48.202", "Ge 4.465 6.271 48.202", "Ge 4.426 8.656 48.216", "Ge -0.020 2.370 48.202", "Ge 2.202 5.514 48.201", "Ge 1.091 8.657 50.245", "Ge 3.313 2.371 50.240", "Ge 5.536 5.513 50.240", "Ge 3.353 -0.014 50.249", "Ge 5.576 3.128 50.240", "Ge 1.131 6.272 50.240", "Ge 4.423 8.659 52.286", "Ge -0.022 2.372 52.280", "Ge 2.200 5.516 52.279", "Ge 0.021 -0.016 52.283", "Ge 2.244 3.128 52.280", "Ge 4.467 6.270 52.280", "Ge 3.362 -0.020 54.332", "Ge 5.585 3.123 54.328", "Ge 1.139 6.267 54.328", "Ge 1.083 8.663 54.330", "Ge 3.306 2.377 54.328", "Ge 5.528 5.520 54.328"]}, "run_times": ["r²SCAN relaxation in our DFT code, 21 runs (168 atoms): 146 to 616 s each on 16 vCPUs (AMD EPYC).", "search of the dopant's sites with the learned potential PET-MAD (168 atoms): 427 s on 16 vCPUs (AMD EPYC).", "r²SCAN single point in our DFT code, 20 runs (2 to 168 atoms): 4 to 748 s each on 16 vCPUs (AMD EPYC, Intel Xeon).", "r²SCAN single point in our DFT code, 13 runs (168 to 336 atoms): 218 to 758 s each on 32 vCPUs (AMD EPYC).", "HSE06 single point in our DFT code, 5 runs (168 atoms): 231 to 405 s each on 60 vCPUs (AMD EPYC, Intel Xeon).", "HSE06 single point in our DFT code, 2 runs (2 atoms): 7 to 10 s each on 16 vCPUs (AMD EPYC).", "HSE06 single point in our DFT code, 5 runs (168 atoms): 98 to 145 s each on 32 vCPUs (AMD EPYC).", "r²SCAN relaxation in our DFT code, 4 runs (336 atoms): 156 to 444 s each on 32 vCPUs (AMD EPYC).", "r²SCAN band edges of a bulk crystal in our DFT code, 4 runs (2 atoms): 4 to 11 s each on 16 vCPUs (AMD EPYC).", "HSE06 band edges of a bulk crystal in our DFT code, 2 runs (2 atoms): 6 to 9 s each on 16 vCPUs (AMD EPYC)."]}